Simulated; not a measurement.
{"formula": "C10H17O2PS", "space_group": "C2", "property": "relaxed structure and formation energy", "method": {"name": "r²SCAN+rVV10", "program": "dft", "known_error": "On molecular and organic crystals with hydrogen in our tests, none with a Hubbard U, it put 14 formation energies 0.1 eV per atom below their measured enthalpies, and made volumes 5% too small, on average. Its competing phases and elements may have used any of our builds. Put on one zero, their energies agreed within 0.13 meV per atom in nine of ten, but about one magnetic run in fifty ended in another state."}, "notes": ["The hull is built from a list of measured and predicted phases of these elements, in the same method. Most of those were relaxed by a learned potential and then loosely by DFT, which in a few left the potential's cell as it was.", "The formation energy leaves out zero-point energy, which matters with so much hydrogen.", "The cohesive energy is relative to free atoms, and not to free molecules.", "An organic compound can lie far above the hull and still keep, since its bonds change only over high barriers.", "The groups are judged by their atoms' distances, and leave out bonds to metals.", "A label such as C1 counts that element's sites, in the structure's order.", "Our list of phases has no other structure of this formula, so none was compared.", "In a crystal of molecules, the gap in r²SCAN+rVV10 was typically 35 to 45% narrower than by G₀W₀ in our tests."], "structure": {"cell": {"a": 14.752, "b": 7.31, "c": 10.333, "beta": 93.62}, "sites": [["C", "4c", 0.0034, -0.0033, 0.1786], ["C", "4c", 0.0733, 0.6947, 0.6734], ["C", "4c", 0.0977, 0, 0.802], ["C", "4c", 0.1001, 0.1664, 0.6059], ["C", "4c", 0.1278, 0.8691, 0.6927], ["C", "4c", 0.13, 0.1863, 0.7474], ["C", "4c", 0.1574, 0.9592, 0.9256], ["C", "4c", 0.2077, 0.7465, 0.3353], ["C", "4c", 0.2304, 0.826, 0.722], ["C", "4c", 0.2345, 0.2033, 0.7768], ["H", "4c", 0.0207, 0.1082, 0.1145], ["H", "4c", 0.0039, 0.7254, 0.6378], ["H", "4c", 0.0233, 0.8673, 0.1357], ["H", "4c", 0.0439, 0.0145, 0.2701], ["H", "4c", 0.0276, 0.1968, 0.5914], ["H", "4c", 0.0722, 0.62, 0.7649], ["H", "4c", 0.0956, 0.2996, 0.7924], ["H", "4c", 0.1048, 0.6068, 0.6033], ["H", "4c", 0.1374, 0.2519, 0.5408], ["H", "4c", 0.136, 0.7323, 0.3017], ["H", "4c", 0.1469, 0.8213, 0.9629], ["H", "4c", 0.1489, 0.0611, 1.0012], ["H", "4c", 0.1864, 0.9508, 0.4489], ["H", "4c", 0.2209, 0.6481, 0.4148], ["H", "4c", 0.2311, 0.3407, 0.3641], ["H", "4c", 0.2404, 0.6861, 0.757], ["H", "4c", 0.2475, 0.3077, 0.8517], ["P", "4c", 0.2349, 0.4831, 0.1481], ["O", "4c", 0.1153, 0.9771, 0.5746], ["O", "4c", 0.2266, 0.9274, 0.3787], ["S", "4c", 0.1158, 0.4599, 0.0556]], "relaxed_in": "r²SCAN+rVV10", "before_relaxation": {"source": "a measured one from the Crystallography Open Database", "space_group": "C2", "cell": {"a": 14.991, "b": 7.399, "c": 10.53, "beta": 93.75}, "sites": [["C", "4c", 0.001, 0, 0.1818], ["C", "4c", 0.0749, 0.6942, 0.6787], ["C", "4c", 0.0994, 0.0003, 0.8009], ["C", "4c", 0.1054, 0.1569, 0.605], ["C", "4c", 0.1297, 0.8659, 0.6972], ["C", "4c", 0.1324, 0.1821, 0.7449], ["C", "4c", 0.1567, 0.9633, 0.9245], ["C", "4c", 0.2054, 0.7396, 0.3303], ["C", "4c", 0.2301, 0.8222, 0.7297], ["C", "4c", 0.2352, 0.198, 0.7776], ["H", "4c", 0.0169, 0.1023, 0.1267], ["H", "4c", 0.0172, 0.7243, 0.6465], ["H", "4c", 0.019, 0.8793, 0.1388], ["H", "4c", 0.0332, 0.0133, 0.2602], ["H", "4c", 0.0427, 0.1893, 0.5882], ["H", "4c", 0.0783, 0.6233, 0.76], ["H", "4c", 0.1007, 0.2833, 0.7865], ["H", "4c", 0.101, 0.6193, 0.61], ["H", "4c", 0.1378, 0.2263, 0.5492], ["H", "4c", 0.1412, 0.7223, 0.2987], ["H", "4c", 0.1444, 0.8503, 0.9558], ["H", "4c", 0.1506, 0.0633, 0.9893], ["H", "4c", 0.1953, 0.9423, 0.426], ["H", "4c", 0.2183, 0.6413, 0.4056], ["H", "4c", 0.2361, 0.3333, 0.343], ["H", "4c", 0.2372, 0.7193, 0.7667], ["H", "4c", 0.2486, 0.2813, 0.8437], ["P", "4c", 0.2366, 0.4819, 0.1454], ["O", "4c", 0.1205, 0.9689, 0.5788], ["O", "4c", 0.224, 0.9182, 0.3742], ["S", "4c", 0.1206, 0.46, 0.0512]]}}, "values": {"formation_energy_eV_per_atom": -0.247, "energy_above_hull_meV_per_atom": 137, "cohesive_energy_eV_per_atom": 4.41, "band_gap_eV": 5.18, "gap_is_direct": false, "least_direct_gap_eV": 5.2, "density_g_per_cm3": 1.39, "volume_Å3_per_atom": 8.97, "magnetic_order": "none", "covalent_groups_of_non_metals_per_formula_unit": {"C10H17O2PS": 1}, "dimensions_of_bonding": 0, "is_polar": true, "nearest_neighbours_Å": {"H–O": 0.98, "C–H": 1.09, "C–O": 1.42, "C–C": 1.51, "C–P": 1.81, "P–S": 1.95}, "neighbours": {"C1 and C2": "3 H at 1.09 Å and 1 C at 1.51 to 1.52 Å", "C3": "4 C at 1.52 to 1.57 Å", "C4 and C8": "2 H at 1.09 to 1.10 Å (107 to 109° apart), 1 O at 1.42 to 1.44 Å and 1 C at 1.51 Å (O–C–C 106 to 109°)", "C5": "1 O at 1.46 Å and 3 C (1 at 1.51, 1 at 1.56 and 1 at 1.57 Å)", "C6": "1 H at 1.09 Å and 3 C (1 at 1.51 and 2 at 1.56 Å)", "C7 and C9": "2 H at 1.09 Å (107 to 111° apart), 1 C at 1.53 to 1.56 Å and 1 P at 1.81 to 1.82 Å (C–C–P 96 to 104°)", "C10": "1 H at 1.10 Å, 2 C at 1.51 and 1.56 Å (C–C–C 118°) and 1 P at 1.83 Å", "H1, H2, H3, H4, H5, H6, H7, H8, H9, H10, H11, H12, H14, H15, H16 and H17": "1 C at 1.09 to 1.10 Å", "H13": "1 O at 0.98 Å, facing 1 O at 1.73 Å (O–H···O 176°)", "P": "3 C (1 at 1.81, 1 at 1.82 and 1 at 1.83 Å) and 1 S at 1.95 Å", "O1": "2 C at 1.44 and 1.46 Å (110° apart)", "O2": "1 H at 0.98 Å and 1 C at 1.42 Å", "S": "1 P at 1.95 Å"}, "lowest_mixture_of_other_formulas": [{"formula": "CH4", "space_group": "I-43m", "share_of_atoms": 0.551, "formation_energy_eV_per_atom": -0.258, "structure_is_from": "the Materials Project"}, {"formula": "CH5PO3", "space_group": "P2_1/c", "share_of_atoms": 0.215, "formation_energy_eV_per_atom": -1.091, "structure_is_from": "the Materials Project"}, {"formula": "C", "share_of_atoms": 0.191}, {"formula": "P2S7", "space_group": "P-1", "share_of_atoms": 0.024, "formation_energy_eV_per_atom": -0.174, "structure_is_from": "the Materials Project"}, {"formula": "P4S10", "space_group": "P-1", "share_of_atoms": 0.019, "formation_energy_eV_per_atom": -0.209, "structure_is_from": "the Materials Project"}], "energy_above_that_mixture_meV_per_atom": 137}, "measured": ["Measured at 130 K: a = 14.991 Å, b = 7.399 Å, c = 10.530 Å and β = 93.75° (Dalton transactions, 2016; COD 7035987). The relaxed volume is 4.6% smaller. In the measured cell, the relaxed fractional coordinates put every atom but H within 0.10 Å of its measured place, and every H within 0.30 Å. A measured place of H is often rough, above all where it was found with X-rays, which hardly see H and put it too near the atom that it is bonded to."], "notes_on_the_results": {"notes": ["DFT reaches this structure both by itself and after a learned potential has taken the relaxation's first steps. No distortion of lower symmetry was looked for, except any that an order of spins or orbitals brings, so the crystal may be unstable against one.", "The strongest bonds, judged by their lengths, form separate C₁₀H₁₇PO₂S groups, and the shortest contact between those is H–O at 1.73 Å. Between atoms other than H it is O–O at 2.71 Å.", "The formation energy is relative to graphite, H₂ molecules, black P (measured enthalpies usually start from red P or else from white P, which lies higher), O₂ molecules and orthorhombic S₈.", "No moments survive from a start with parallel spins.", "The band gap is indirect, from a point near k = (0.66, 0, 0.46) to Γ. The least direct gap lies at Γ. Here k is in the reciprocal axes of the conventional cell."]}, "run_times": {"relaxation_and_ground_state": ["The learned potential PET-MAD, first guess at the structure, which DFT may not use (62 atoms): 45 s on 4 vCPUs (AMD EPYC).", "r²SCAN+rVV10 single point, 2 runs (62 atoms, 18 k-points, spin-polarised): 22 to 25 s each on 16 vCPUs (Intel Xeon).", "r²SCAN+rVV10 relaxation, 3 runs (62 atoms): from 24 s (72 k-points, 2 steps) to 40 s (18 k-points, 11 steps) on 16 vCPUs (Intel Xeon), summing to 94 s.", "r²SCAN+rVV10 single point with band energies, 3 runs (62 atoms, 24 k-points): from 12 s (bands at 11 k-points) to 16 s (bands at 45 k-points) on 16 vCPUs, summing to 43 s.", "Together these used 52 vCPU-minutes."]}}